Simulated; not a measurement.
{"formula": "MgTiO3", "space_group": "R-3", "property": "relaxed structure and ground state", "method": {"name": "r²SCAN+D3", "program": "dft", "in_general": "The crystal is relaxed with density functional theory in a plane-wave PAW code, using r²SCAN+D3, with spin. That is r²SCAN, a meta-GGA functional, with the D3(BJ) correction for dispersion forces. DFT starts from a learned potential's guess (PET-MAD or PET-OMat) where that lies near the starting structure, and from the starting structure too where the guess goes far. A few collinear magnetic orders are tried wherever a moment survives, and the relaxation keeps the starting symmetry unless such an order lowers it. All this is at 0 K, for perfectly ordered crystals, without zero-point energy, spin–orbit coupling or a Hubbard U. D3 adds an attraction between pairs of atoms, whose strength goes by their elements and their numbers of neighbours. It is used with Becke–Johnson damping and without its three-body term. D4 has one, but its pair terms differ too, since they depend on charges and have other fitted numbers. In the binding between layers, chains or molecules, that difference outweighed the triples in about half of 38 crystals that we compared. For some elements the pairs' strength can change abruptly with the number of neighbours, which put steps of up to 75 meV per atom in the energies of their measured crystals as we scaled the cells. Such steps turned up with Cr, Mn, Fe, Co, Ni, Ge, Mo, Tc, Ru, Pd, In, Sn, W, Re, Tl and Pb, though seldom with some of them."}, "values": {"volume_Å3_per_atom": 10.12, "density_g_per_cm3": 3.94, "formation_energy_eV_per_atom": -3.276, "band_gap_eV": 4.08, "least_direct_gap_eV": 4.1, "magnetic_order": "none"}, "structure": {"cell": {"a": 5.038, "c": 13.812}, "sites": [["Mg", "6c", 0, 0, 0.1454], ["Ti", "6c", 0, 0, 0.356], ["O", "18f", 0.0181, 0.3714, 0.9198]], "relaxed_in": "r²SCAN+D3", "starting_structure": "a measured one from the Crystallography Open Database", "before_relaxation": {"space_group": "R-3", "cell": {"a": 5.054, "c": 13.898}, "sites": [["Mg", "6c", 0, 0, 0.1444], ["Ti", "6c", 0, 0, 0.355], ["O", "18f", 0.0174, 0.3726, 0.9203]]}}, "measured": ["Measured at an unlisted temperature: a = 5.054 Å and c = 13.898 Å (Yamanaka, American Mineralogist, 2005; COD 9003758). The relaxed volume is 1.2% smaller. In the measured cell, the relaxed fractional coordinates put every atom within 0.02 Å of its measured place."], "notes_on_the_results": {"notes": ["Relaxed MgTiO₃: space group R-3, 10 atoms in the primitive cell, 10.12 Å³ per atom, 3.94 g/cm³", "Neighbours: Mg has 6 O (3 at 2.04 and 3 at 2.14 Å) [MgO₆ octahedron, angles 77 to 102°]. Ti has 6 O (3 at 1.86 and 3 at 2.10 Å) [TiO₆ octahedron, uneven bonds, angles 79 to 103°]. O has 2 Ti at 1.86 and 2.10 Å and 2 Mg at 2.04 and 2.14 Å. The shortest Mg–Ti distance is 2.91 Å, Mg–Mg 2.97 Å and Ti–Ti 2.98 Å.", "Formation energy: −3.276 eV per atom, from hcp Mg (space group P6_3/mmc), ω-Ti (space group P6/mmm; r²SCAN+D3 puts this form 22 meV per atom lower than hcp Ti) and O₂ molecules.", "Magnetism: no moments survive from a start with parallel spins.", "Band gap (r²SCAN+D3): 4.08 eV, indirect, from a point near k = (0.43, −0.41, 0.29) to a point near k = (0.18, 0.33, 0.44). At their nearest, the two edges' k-points lie 0.26 Å⁻¹ apart. The least direct gap is 4.10 eV, at a point near k = (0.03, 0.43, 0.33). Here k is in the reciprocal axes of the conventional cell."]}, "run_times": {"this_calculation": ["r²SCAN+D3 single point, 2 runs (10 atoms): 7 s (432 k-points) and 35 s (98 k-points, spin-polarised) on 4 vCPUs (Intel Xeon).", "r²SCAN+D3 relaxation (10 atoms, 98 k-points, 6 steps): 11 s on 4 vCPUs (Intel Xeon).", "r²SCAN+D3 single point with band energies, 3 runs (10 atoms, 98 k-points): from 3 s (bands at 15 k-points) to 6 s (bands at 48 k-points) on 4 vCPUs (Intel Xeon), summing to 15 s.", "s-dftd3, D3 dispersion energies at several volumes (10 atoms): 1 s on 4 vCPUs (AMD EPYC).", "Together these used 4.6 vCPU-minutes."]}}